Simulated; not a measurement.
{"formula": "Na2LaPuS4", "space_group": "P2/m", "property": "relaxed structure and formation energy", "method": {"name": "r²SCAN", "program": "dft", "known_error": "On compounds of Pa to Cm in our tests, with or without rVV10, it missed over 50 measured formation enthalpies by 0.07 to 0.08 eV per atom and 147 volumes by 2.2% on average."}, "notes": ["A learned potential took the relaxation's first steps, and DFT finished it. No distortion of lower symmetry was looked for, except any that an order of spins or orbitals brings, so the crystal may be unstable against one.", "The values with spin–orbit coupling rest on a further run, with no atom moved and the spins started along c. All the others leave it out. With Pa to Cm we haven't tested the coupling's effect on the formation energy against measurement, and it can differ much between functionals and between programs.", "The hull is built from a list of measured and predicted phases of these elements, in the same method. Most of those were relaxed by a learned potential and then loosely by DFT, which in a few left the potential's cell as it was.", "In our tests the cohesive energies of Th to Cm missed by up to 1 eV per atom.", "The density takes Pu's mass number as 244.", "A label such as Na1 counts that element's sites, in the structure's order.", "Our list of phases has no other structure of this formula, so none was compared.", "A partly filled 5f shell has several states in r²SCAN, and a calculation can end in one that is up to 0.1 eV per atom above the lowest, with another gap and another ranking of the magnetic orders.", "The moments on plutonium are the spins alone, without the orbital moment, which opposes the spin and is usually as large or larger. The real moments on plutonium, and their order, may be quite different, or they may vanish. With five 5f electrons plutonium's real moment is about 1 μB at most, and with six it is zero, so a larger spin here doesn't mean a larger real moment.", "Plutonium has no stable isotope, so this crystal is radioactive.", "With spin–orbit coupling a gap in r²SCAN is usually too narrow, so it needn't be nearer the real one than the gap without.", "r²SCAN can choose the wrong magnetic order, or give one to a crystal that really has none."], "caution": "Some of these results are doubtful; see the notes after them.", "structure": {"cell": {"a": 7.027, "b": 4.173, "c": 7.186, "beta": 110.04}, "sites": [["Na", "1a", 0, 0, 0], ["Na", "1f", 0, 0.5, 0.5], ["La", "1e", 0.5, 0.5, 0], ["Pu", "1g", 0.5, 0, 0.5], ["S", "2m", 0.2643, 0, 0.7481], ["S", "2n", 0.2679, 0.5, 0.263]], "relaxed_in": "r²SCAN", "before_relaxation": {"source": "a calculated one from the Alexandria database", "space_group": "P2/m", "cell": {"a": 7.064, "b": 4.143, "c": 7.186, "beta": 109.99}, "sites": [["Na", "1a", 0, 0, 0], ["Na", "1f", 0, 0.5, 0.5], ["La", "1e", 0.5, 0.5, 0], ["Pu", "1g", 0.5, 0, 0.5], ["S", "2m", 0.266, 0, 0.7477], ["S", "2n", 0.2733, 0.5, 0.267]]}}, "values": {"formation_energy_eV_per_atom": -2.032, "energy_above_hull_meV_per_atom": 3, "cohesive_energy_eV_per_atom": 4.67, "band_gap_eV": 0.76, "gap_is_direct": false, "least_direct_gap_eV": 0.8, "density_g_per_cm3": 4.67, "volume_Å3_per_atom": 24.74, "magnetic_order": "ferromagnetic", "kind_of_order_is_decided_in_this_method": false, "net_moment_μB_per_formula_unit": 5.0, "formation_energy_with_spin_orbit_eV_per_atom": -2.021, "band_gap_with_spin_orbit_eV": 0.61, "dimensions_of_bonding": 3, "is_polar": false, "nearest_neighbours_Å": {"Pu–S": 2.82, "La–S": 2.88, "Na–S": 2.94}, "neighbours": {"Na1": "6 S (2 at 3.00 and 4 at 3.01 Å) [NaS₆ octahedron]", "Na2": "6 S (2 at 2.94 and 4 at 2.95 Å) [NaS₆ octahedron]", "La": "6 S (4 at 2.88 and 2 at 2.89 Å) [LaS₆ octahedron, angles 85 to 95°]", "Pu": "6 S (2 at 2.82 and 4 at 2.83 Å) [PuS₆ octahedron, angles 85 to 95°]", "S1": "1 Pu at 2.82 Å, 2 La at 2.88 Å and 3 Na (2 at 2.95 and 1 at 3.00 Å)", "S2": "2 Pu at 2.83 Å, 1 La at 2.89 Å and 3 Na (1 at 2.94 and 2 at 3.01 Å)"}, "lowest_mixture_of_other_formulas": [{"formula": "NaLaS2", "space_group": "R-3m", "share_of_atoms": 0.5, "formation_energy_eV_per_atom": -2.131, "structure_is_from": "the Materials Project"}, {"formula": "NaPuS2", "space_group": "R-3m", "share_of_atoms": 0.5, "formation_energy_eV_per_atom": -1.938, "structure_is_by_analogy": true}], "energy_above_that_mixture_meV_per_atom": 3}, "notes_on_the_results": {"notes": ["Another state ties with parallel spins, which are shown by convention.", "The lowest orders that were compared lie within 1 meV per magnetic atom of each other, so in this method the crystal would order only below about 10 K, if at all, unless other pairs of spins couple more strongly.", "Through its 6 S, Na1 shares edges with 6 Na, 4 La and 2 Pu, and corners with 6 Pu. Through its 6 S, Na2 shares edges with 6 Na, 2 La and 4 Pu, and corners with 6 La. Through its 6 S, La shares edges with 6 Na, 2 La and 4 Pu, and corners with 6 Na. Through its 6 S, Pu shares edges with 6 Na, 4 La and 2 Pu, and corners with 6 Na.", "The formation energy is relative to bcc Na, double hcp La, distorted δ-Pu (not its usual form, antiferromagnetic in r²SCAN, unlike the real metal) and orthorhombic S₈.", "The magnetic order is undecided, since the lowest states are too close to rank with confidence.", "The gap depends on the order: in r²SCAN and on the same k-points, another state, with opposed spins and no net moment, has a gap that is 0.23 eV wider.", "The band gap is indirect, from Γ to the zone-boundary point k = (0.5, 0.5, 0). Both edges of the gap belong to the majority spin. The least direct gap within one spin lies at the zone-boundary point k = (0, 0.5, 0.5). r²SCAN puts the filled 5f levels of plutonium too high and the empty ones too low, so the real gap may be much wider than r²SCAN's. Here k is in the reciprocal axes of the conventional cell."]}, "run_times": {"relaxation_and_ground_state": ["The learned potential PET-OMat, first guess at the structure, which DFT may not use (8 atoms): 10 s on 4 vCPUs (Intel Xeon).", "r²SCAN single point, 4 runs (8 atoms, spin-polarised): from 33 s to 57 s (both of those: 96 k-points, light settings) on 4 vCPUs (Intel Xeon), summing to 2.9 min.", "r²SCAN single point, 10 runs (spin-polarised): from 10 s (16 atoms, 48 k-points, light settings) to 38 s (8 atoms, 256 k-points) on 16 vCPUs (Intel Xeon), summing to 3.2 min.", "r²SCAN relaxation (8 atoms, 96 k-points, spin-polarised, 7 steps): 71 s on 16 vCPUs (Intel Xeon).", "r²SCAN single point with band energies, 2 runs (8 atoms, 210 k-points, spin-polarised): 30 s (bands at 53 k-points) and 53 s (bands at 210 k-points) on 16 vCPUs (Intel Xeon).", "r²SCAN single point with band energies (8 atoms, 54 k-points, bands at 18 k-points, spin-polarised): 42 s on 4 vCPUs (Intel Xeon).", "r²SCAN+SOC single point with band energies, 2 runs (8 atoms, 54 k-points): 85 s (bands at 18 k-points) and 2.9 min (with a search for the band edges over many further k-points) on 16 vCPUs (Intel Xeon).", "Together these used 2.9 vCPU-hours."]}}